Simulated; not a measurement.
{"material": "amorphous Si₈₆Y₁₄ oxynitride with 72% N", "nominal_atomic_percent": {"N": 42.24, "O": 16.43, "Si": 35.55, "Y": 5.79}, "how_its_cells_were_made": "The learned potential PET-MAD-S 1.6 cooled 6 melts of about 103 atoms (starting temperature 3500 to 4200 K) at 77 to 93 K/ps, with its pressure corrected to DFT's, to 45% of their starting temperature, and then to 300 K in a few ps. VASP, in r²SCAN+rVV10 without spin, then relaxed each glass's atoms and volume at 0 K. Springs kept the hot anions from pairing. So fast a quench leaves more disorder than a real glass has, and the composition may really crystallise or unmix.", "cell": "Number 5 of 6. One cell's values scatter about the glass's.", "atoms_in_the_cell": {"N": 44, "O": 17, "Si": 37, "Y": 6}, "structure": {"method": "A learned potential's quench, last relaxed in r²SCAN+rVV10 by our DFT code.", "cubic_cell_side_angstrom": 10.7, "positions_angstrom": {"N": [[5.89, 10.25, 6.44], [0.36, 7.38, 4.16], [1.31, 4.77, 4.04], [3.44, 8.84, 7.11], [3.08, 6.82, 4.67], [9.01, 0.32, 2.48], [5.75, 8.01, 0.37], [8.17, 2.72, 3.6], [3.05, 7.9, 10.04], [1.0, 7.09, 8.73], [2.49, 3.21, 1.68], [6.73, 9.11, 3.66], [6.69, 10.42, 9.27], [3.5, 8.3, 2.23], [7.49, 1.46, 0.48], [6.21, 2.59, 8.85], [9.95, 4.11, 10.32], [5.33, 8.14, 8.43], [4.45, 4.37, 10.5], [8.93, 9.7, 10.68], [3.52, 6.28, 7.6], [9.81, 4.12, 5.11], [9.24, 8.38, 2.51], [3.66, 5.62, 2.05], [10.1, 1.33, 5.0], [1.88, 0.72, 0.91], [10.64, 2.7, 2.62], [0.95, 9.89, 9.15], [9.14, 6.04, 7.92], [1.19, 10.58, 6.3], [4.62, 4.76, 5.47], [4.3, 0.93, 2.43], [9.32, 0.02, 7.74], [1.55, 2.72, 6.27], [1.3, 2.03, 9.08], [7.84, 8.28, 8.86], [7.95, 2.27, 6.44], [0.62, 8.33, 0.74], [0.94, 5.73, 6.55], [5.71, 6.43, 3.39], [9.02, 6.77, 0.16], [1.86, 1.19, 3.7], [8.35, 10.25, 5.07], [5.58, 7.49, 5.78]], "O": [[8.19, 6.95, 4.42], [3.43, 10.16, 4.86], [4.65, 1.65, 10.49], [6.16, 1.03, 4.39], [4.08, 10.05, 0.19], [9.79, 5.48, 2.55], [7.75, 4.56, 1.23], [3.73, 3.04, 8.14], [3.32, 0.84, 7.32], [10.33, 3.61, 7.76], [1.73, 4.54, 8.95], [10.43, 8.43, 6.96], [3.97, 1.99, 4.98], [10.21, 1.2, 0.06], [7.09, 5.61, 9.45], [5.47, 3.81, 3.12], [7.16, 4.59, 5.17]], "Si": [[4.23, 6.32, 5.96], [9.61, 8.29, 0.77], [10.48, 6.9, 7.51], [1.46, 1.98, 2.14], [4.13, 8.48, 0.64], [9.55, 7.02, 3.51], [0.33, 4.02, 6.29], [5.25, 8.79, 6.86], [3.94, 6.89, 3.09], [1.03, 1.3, 5.28], [4.71, 3.1, 9.46], [6.63, 10.29, 4.94], [8.35, 9.88, 9.01], [1.97, 5.86, 8.04], [0.42, 3.58, 9.26], [10.54, 4.21, 3.51], [3.33, 4.42, 1.02], [9.17, 5.12, 0.76], [0.92, 0.68, 10.11], [3.71, 7.8, 8.47], [8.24, 3.37, 5.12], [5.83, 4.88, 4.29], [8.29, 6.71, 9.21], [1.45, 6.27, 4.79], [8.88, 0.8, 6.16], [2.4, 2.16, 7.72], [8.87, 0.52, 0.75], [9.46, 1.71, 3.42], [3.66, 0.71, 0.92], [6.42, 1.25, 9.92], [3.6, 0.81, 3.93], [8.41, 9.65, 3.4], [2.86, 10.2, 6.42], [6.61, 7.54, 4.35], [6.31, 8.71, 9.62], [1.37, 8.3, 9.92], [0.17, 9.9, 7.55]], "Y": [[6.44, 2.02, 2.44], [1.41, 8.95, 2.74], [6.02, 5.78, 0.86], [8.17, 3.92, 8.48], [5.53, 1.84, 6.54], [3.25, 3.75, 3.92]]}}, "density": {"method": "The volume that VASP's r²SCAN+rVV10 gave after the learned potential's quench.", "known_error": "It was 4% from the measured density (root mean square) in 45 oxide glasses and dense films.", "g_per_cm3": 3.34}, "thermal_conductivity": {"method": "Calculated by the harmonic theory of Allen and Feldman, in r²SCAN+rVV10 without spin, by our plane-wave PAW DFT code. That relaxed the cell's atoms again at its volume, to 0.003 eV/Å, and found its force constants by perturbation theory, at 500 eV and Γ. They were interpolated to 4×4×4 wavevectors, with the long-ranged forces of the Born charges. A mode's diffusivity sums its couplings to the others by the heat flux, and we gave that sum's delta function a Gaussian's standard deviation of 1.6 meV, which is four spacings of the lower half of the modes. The modes have Bose–Einstein statistics, and the structure is frozen at every temperature. Anharmonicity, the long free paths of sound waves, any electrons' heat and a film's interfaces are left out.", "known_error": "It usually reads low, and it failed its check on films. For about 55 bulk oxide glasses at room temperature, it gave a median 0.8 of the measured value, and 0.65 to 1.1 for eight in ten. About a quarter of those were measured as diffusivities, which we multiplied by our own heat capacities. For 19 oxide and nitride films the median was 0.8 too, but that range was 0.5 to 1.6, and it predicted the changes between one laboratory's films no better than assuming none. In–Zn and In–Ga–Zn oxides read 0.45 to 0.75, and no oxide of Hf or Zr could be checked. Other temperatures are nearly unchecked, and the cold values can be much lower still, as Si₃N₄'s was at 100 K.", "at_300_k_w_per_m_k": 1.04, "along_x_y_and_z_at_300_k_w_per_m_k": [1.11, 0.97, 1.03], "by_temperature_w_per_m_k": {"100 K": 0.398, "150 K": 0.626, "200 K": 0.802, "250 K": 0.936, "300 K": 1.04, "400 K": 1.18, "500 K": 1.26, "600 K": 1.31}}, "dielectric_response": {"method": "Perturbation theory in r²SCAN+rVV10 by our DFT code, on a shifted 2×2×2 mesh, with the ions' part from the harmonic modes at Γ. One soft mode can dominate that part in a cell.", "known_error": "These weren't themselves checked against measurements. In 356 oxide cells both constants were a median 2% above those of a method in VASP, whose static constant erred by about 25% against measured oxides. That one was 1.6 to 1.8 times too high for five of nine films with much La or Zr, and only 0.4 to 0.6 of the four highest measured constants, those of Nb₂O₅, SrTa₂O₆, LaLuO₃ and a bismuth borate.", "electronic_dielectric_constant": 3.87, "static_dielectric_constant": 9.81, "mean_born_charges_e": {"N": -2.41, "O": -2.08, "Si": 3.23, "Y": 3.68}}, "run_times": ["r²SCAN+rVV10 relaxation, perturbation theory with a field and Allen–Feldman sums in our DFT code (104 atoms): 407 s on 16 vCPUs (AMD EPYC)."]}